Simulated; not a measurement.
{"formula": "C4H4N8", "space_group": "P2_1/c", "property": "refractive index and optical absorption", "method": {"name": "r²SCAN+rVV10 by independent particles, moved to HSE06's gap, without excitons, local fields, phonons or spin–orbit coupling", "program": "dft", "known_error": "In our tests on three crystals of molecules or rare-gas atoms the refractive index was 6 to 9% too high, partly because their relaxed cells are denser than the measured ones."}, "notes": ["Local fields, which are strong in a molecule or a molecular ion, would lower the index most along its bonds, and can halve the birefringence.", "The onsets rest on HSE06's gap, which is too narrow in such crystals, and leave out excitons, which lower a real edge and so take back much of that error, or reverse it. In our two tests, that gap lay 0.3 and 0.4 eV above the measured edge of absorption.", "Coordinates of k are in the reciprocal axes of the conventional cell.", "The remaining notes are on the crystal's structure and ground state.", "In a crystal of molecules, the gap in r²SCAN+rVV10 was typically 35 to 45% narrower than by G₀W₀ in our tests."], "values": {"refractive_index_at_long_wavelengths": 1.81, "electronic_permittivity": 3.29, "refractive_index_at_589_nm": 1.87, "refractive_index_at_589_nm_by_polarisation": {"at 33° from a": 1.64, "at 57° from c": 1.87, "along b": 2.06}, "birefringence_at_long_wavelengths": 0.364, "birefringence_at_589_nm": 0.418, "abbe_number": 20, "onset_of_direct_absorption_at_1_per_μm_eV": 4.15, "onset_above_band_gap_eV": 0.19, "onset_of_direct_absorption_at_10_per_μm_eV": 4.46, "direct_absorption_at_589_nm_per_μm": 0, "efficiency_of_an_ideal_solar_cell_0.5_μm_thick_by_direct_absorption_percent": 0.0}, "structure": {"cell": {"a": 4.894, "b": 6.447, "c": 10.865, "beta": 113.52}, "sites": [["C", "4e", 0.1986, 0.1655, 0.4439], ["C", "4e", 0.2733, 0.6717, 0.1917], ["H", "4e", 0.4121, 0.2089, 0.5201], ["H", "4e", 0.4999, 0.7275, 0.2387], ["N", "4e", 0.0571, 0.7189, 0.5924], ["N", "4e", 0.1129, 0.5336, 0.547], ["N", "4e", 0.1402, -0.0033, 0.3724], ["N", "4e", 0.1612, 0.5001, 0.2142]], "relaxed_in": "r²SCAN+rVV10", "starting_structure": "a measured one from the Crystallography Open Database"}, "ground_state": {"method": "r²SCAN+rVV10", "program": "dft", "energy_above_hull_meV_per_atom": 451, "magnetic_order": "none"}, "notes_on_the_results": {"notes": ["Every transition is moved up by 1.15 eV, which makes the least direct gap 4.13 eV, as in HSE06. The band gap in HSE06 is 3.96 eV, and without phonons nothing is absorbed between the two.", "The transition across r²SCAN+rVV10's least direct gap, at a point near k = (0.5, 0.43, 0), is weak: its Kane energy 2|p|²/m is 0.04 eV, as a mean over polarisations. That is summed over the 2 transitions within about 0.03 eV of the lowest. The first transition at that point whose mean Kane energy is 1 eV or more lies 0.45 eV higher.", "The polarisations' onsets lie close together: their spread, from where one reaches 1 per μm to where all do, is 0.06 eV.", "Up to 11 eV, the mean ε₂, smoothed by 0.1 eV, has peaks of 6.2 at 4.6 eV, 4.9 at 7.8 eV and 1.3 at 9.8 eV.", "The remaining notes are on the crystal's structure and ground state.", "Its volume ends 7% smaller than in the measured structure from which it began. The calculation leaves out thermal and zero-point expansion."]}, "run_times": {"this_property": ["HSE06 single point with band energies (32 atoms, 30 k-points, bands at 9 k-points): 21 s on 16 vCPUs (AMD EPYC).", "r²SCAN+rVV10 single point with independent-particle optics (32 atoms, 48 k-points, 24-point k-mesh for the optics, 137 bands, k·p interpolation between the k-points): 17 s on 16 vCPUs (AMD EPYC).", "r²SCAN+rVV10 single point with independent-particle optics (32 atoms, 48 k-points, 1 k-point for the optics, 45 empty bands): 12 s on 16 vCPUs (AMD EPYC).", "Together these used 13 vCPU-minutes."]}}